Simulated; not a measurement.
{"material": "amorphous SiO₂/largely crystalline HfO₂ with an oxide layer of 50% Li and 50% Ti", "family": "dipole layers between amorphous silica and largely crystalline hafnia", "design": {"dopant": "Li", "codopant": "Ti", "share": 50}, "added_cations_1e14_per_cm2": {"Li": 3.63, "Ti": 3.63}, "method": "Learned potentials made this structure. NEP89 quenched the two films, and PET-MAD relaxed them, and then, with every mass set to 25 u, melted the middle of the stack at 5000 K, held it at 3200 K for 4.5 ps, cooled it to 1400 K in 9 ps and then to 100 K, and relaxed it. r²SCAN at 500 eV (PAW, Γ point, dipole correction) then relaxed it for up to 12 steps, towards 0.12 eV/Å. Atoms tagged 0 stayed where the potentials put them, and those tagged 2 moved as one body. The undoped stacks' and crystalline oxides' values were calculated beforehand in the DFT code, with the same PAW files. A threshold shift is the vacuum step of a blank, which is the same stack with a layer of HfO₂, less this stack's.", "check_against_measurements": "This method missed its check: for six elements, differences between mean shifts were 0.32 V off, where 0.25 was allowed and predicting no change gives 0.44. That supports a large change's direction, and not its size. The other quantities are unchecked. No measured shift was compared for Li. Measured with Ti alone, in other stacks: about +0.25 V for 1 nm of its oxide (Maeng et al., Applied Physics Letters 96, 082905, 2010).", "limits": "There is no silicon channel, gate metal or fixed charge, and the layer was put at the interface by hand. The potentials have no explicit long-range electrostatics. PET-MAD's energies favour large dipoles more than r²SCAN's do, so it probably exaggerates differences between layers. The slab's free faces can set its gap. The melt's height is fixed by an assumed volume for each oxide, which the added thickness mostly repeats.", "note": "This is one small glass. Its step scatters from glass to glass by 0.6 to 1.2 V, depending on the layer, so only the mean of many is a prediction. A state's shares are as the DFT code divides it among the atoms, and another division would give other shares.", "zero_of_the_shifts": "The blank only adds HfO₂ to HfO₂, which should shift nothing, yet its vacuum step lies 0.26 ± 0.05 V from that of the stack with no layer, for an unknown cause. So the zero of these shifts is unsure by about that much, and those from the blank were mostly more negative than the measured ones.", "threshold_shift_of_all_cells_V": {"mean": -0.652, "standard_error": 0.075, "cells": 128, "mean_from_the_stack_with_no_layer": -0.387}, "r2SCAN": {"vacuum_step_hafnia_less_silica_eV": -1.127, "slab_gap_eV": 2.68, "highest_filled_state_shares": {"Si": 0.0, "O": 0.96, "Hf": 0.04, "Li": 0.0, "Ti": 0.0}, "lowest_empty_state_shares": {"Si": 0.01, "O": 0.2, "Hf": 0.02, "Li": 0.0, "Ti": 0.78}, "threshold_shift_V": -0.652, "largest_force_left_eV_per_angstrom": 0.119, "dopants": {"Li": {"effective_coordination_number": 3.73, "oxygen_bond_angstrom": 2.009, "share_of_its_oxygens_on_Si": 0.53, "share_of_its_oxygens_on_Hf": 0.6}, "Ti": {"effective_coordination_number": 4.21, "oxygen_bond_angstrom": 1.857, "share_of_its_oxygens_on_Si": 0.33, "share_of_its_oxygens_on_Hf": 0.53}}, "Si_O_Si_bridges": 45, "oxygens_on_one_Si": 7, "O_O_bonds": 0}, "structure_from_the_learned_potentials": {"cell_angstrom": [10.5, 10.5, 28.0], "elements": "Si O O Si O O O O O O O O O O Si O O O O Si O Si O Si O O O Si O O Si O Si Si O O O O O Si O O Si Si Si Si Si O O O O O O Si Si O O O Si Si Si Si O O O O O O Si Si O O O O O Hf O O Hf Hf O O O Hf Hf O Hf O Hf O O Hf O O O O O O O O O O Hf Hf O Hf O Hf Hf Hf O O Hf O O O O O O O O Hf O O O O O O Hf O O Hf O Hf Hf O Hf O Hf Hf Hf O O O Li Li O Li O Ti O O O O Ti O O O O Li Ti Ti", "tags": "011000001100101101111111010100100110011011101011111001101100001100000110122221121212221222111222221221211121111121112211121121211222111122212122111111111111111111", "positions_angstrom": [[5.218, 5.362, 7.852], [0.904, 5.891, 11.396], [8.262, 3.86, 9.12], [4.324, 3.213, 5.963], [1.137, 1.319, 5.779], [6.629, 0.207, 5.982], [0.399, 10.289, 7.933], [4.559, 6.758, 7.293], [0.409, 4.051, 9.424], [2.335, 1.537, 12.633], [2.836, 3.386, 5.321], [2.194, 7.564, 6.509], [0.833, 8.062, 9.746], [7.838, 1.337, 8.099], [1.612, 2.942, 9.283], [9.41, 6.169, 9.851], [4.456, 1.588, 6.092], [9.156, 9.38, 9.749], [5.569, 6.894, 11.716], [8.675, 1.588, 11.993], [5.277, 5.495, 9.458], [4.32, 9.91, 9.274], [3.521, 0.357, 10.271], [5.89, 2.673, 11.51], [0.028, 6.51, 5.361], [9.055, 0.02, 12.294], [10.154, 7.907, 7.514], [0.032, 6.995, 10.681], [5.563, 3.87, 5.087], [4.366, 4.037, 7.386], [9.191, 2.867, 14.482], [4.326, 9.26, 6.14], [7.028, 4.199, 5.789], [9.559, 4.807, 8.951], [9.88, 7.983, 11.855], [3.38, 8.829, 8.505], [7.637, 2.713, 5.997], [5.395, 8.985, 10.055], [3.056, 3.16, 10.1], [1.472, 2.885, 6.058], [3.439, 5.581, 11.457], [7.423, 8.671, 11.623], [5.854, 8.465, 11.477], [0.607, 7.782, 6.191], [2.146, 5.732, 12.408], [0.201, 0.11, 6.312], [8.887, 9.198, 11.347], [5.803, 4.283, 11.727], [9.666, 2.484, 12.934], [8.272, 1.593, 14.964], [4.489, 2.014, 11.94], [1.792, 2.91, 7.649], [9.182, 0.542, 6.0], [4.997, 5.512, 11.054], [7.796, 2.334, 9.346], [9.522, 5.233, 7.41], [8.408, 4.298, 14.398], [1.322, 1.651, 10.249], [10.381, 8.952, 8.746], [7.81, 1.194, 6.497], [5.103, 0.162, 6.533], [3.623, 8.076, 7.08], [8.869, 1.761, 10.421], [7.159, 2.054, 12.365], [5.194, 0.178, 8.141], [0.514, 9.245, 5.476], [6.644, 5.122, 7.084], [0.252, 3.848, 5.585], [9.777, 5.136, 5.823], [2.921, 1.707, 11.037], [1.832, 4.509, 13.433], [8.309, 4.967, 5.101], [1.335, 2.203, 18.183], [5.473, 8.455, 21.088], [5.474, 5.736, 20.904], [1.976, 6.99, 22.485], [1.975, 5.737, 20.904], [5.512, 9.968, 17.013], [9.052, 6.001, 18.908], [5.471, 1.735, 22.477], [7.103, 9.933, 19.129], [3.721, 0.442, 22.842], [3.714, 9.725, 19.178], [7.222, 9.573, 21.374], [0.223, 4.328, 21.391], [1.97, 3.21, 21.095], [3.724, 8.904, 16.611], [7.219, 2.882, 22.911], [8.97, 1.735, 22.48], [8.972, 3.213, 21.099], [9.045, 4.994, 17.073], [2.972, 3.295, 17.411], [5.065, 7.431, 17.405], [7.222, 8.137, 22.908], [1.966, 0.487, 20.89], [8.976, 5.741, 20.91], [8.969, 0.488, 20.891], [1.974, 8.457, 21.087], [10.45, 4.485, 19.23], [0.22, 2.882, 22.913], [5.471, 0.484, 20.89], [3.644, 1.378, 17.891], [3.722, 4.325, 21.384], [2.03, 0.375, 18.757], [3.888, 5.032, 16.689], [6.903, 8.398, 17.429], [3.724, 8.139, 22.906], [0.5, 8.19, 16.481], [5.854, 4.129, 18.325], [10.352, 3.415, 17.513], [10.216, 7.378, 18.022], [3.531, 10.278, 14.949], [5.473, 6.989, 22.486], [7.249, 9.494, 14.632], [4.864, 8.171, 15.041], [3.955, 3.938, 19.068], [7.219, 0.44, 22.846], [3.726, 5.694, 22.859], [2.333, 7.376, 16.126], [10.249, 9.349, 14.897], [1.465, 4.498, 16.741], [3.723, 9.573, 21.37], [7.512, 7.276, 18.812], [2.136, 7.009, 13.415], [7.224, 5.694, 22.864], [8.648, 9.702, 16.992], [8.974, 8.46, 21.096], [0.192, 10.032, 19.21], [8.93, 0.301, 18.782], [5.473, 3.209, 21.092], [0.231, 5.694, 22.867], [1.969, 1.735, 22.478], [7.446, 4.571, 19.301], [5.315, 0.575, 18.729], [2.389, 5.504, 15.188], [5.433, 1.237, 14.364], [0.224, 9.575, 21.372], [0.218, 0.44, 22.847], [8.976, 6.992, 22.492], [5.36, 6.114, 15.809], [7.222, 4.327, 21.389], [6.18, 2.228, 18.129], [3.72, 2.883, 22.908], [0.227, 8.138, 22.906], [0.375, 7.88, 13.572], [4.017, 7.468, 13.444], [4.218, 5.708, 14.29], [1.06, 2.866, 12.942], [10.281, 6.635, 15.171], [5.429, 9.873, 14.34], [6.299, 2.359, 9.963], [3.202, 2.677, 15.381], [9.035, 1.973, 17.928], [6.396, 4.497, 16.424], [8.721, 10.275, 15.202], [7.384, 7.001, 15.881], [10.421, 2.937, 15.462], [1.837, 9.644, 17.147], [5.089, 9.297, 12.641], [6.488, 2.522, 15.522], [3.59, 1.511, 14.112], [8.718, 5.754, 15.498]]}, "structure_after_r2SCAN": {"cell_angstrom": [10.5, 10.5, 28.0], "elements": "Si O O Si O O O O O O O O O O Si O O O O Si O Si O Si O O O Si O O Si O Si Si O O O O O Si O O Si Si Si Si Si O O O O O O Si Si O O O Si Si Si Si O O O O O O Si Si O O O O O Hf O O Hf Hf O O O Hf Hf O Hf O Hf O O Hf O O O O O O O O O O Hf Hf O Hf O Hf Hf Hf O O Hf O O O O O O O O Hf O O O O O O Hf O O Hf O Hf Hf O Hf O Hf Hf Hf O O O Li Li O Li O Ti O O O O Ti O O O O Li Ti Ti", "tags": "011000001100101101111111010100100110011011101011111001101100001100000110122221121212221222111222221221211121111121112211121121211222111122212122111111111111111111", "positions_angstrom": [[5.218, 5.362, 7.852], [0.952, 5.846, 11.341], [8.239, 3.852, 9.126], [4.324, 3.213, 5.963], [1.137, 1.319, 5.779], [6.629, 0.207, 5.982], [0.399, 10.289, 7.933], [4.559, 6.758, 7.293], [0.374, 3.959, 9.425], [2.395, 1.406, 12.624], [2.836, 3.386, 5.321], [2.194, 7.564, 6.509], [0.857, 8.052, 9.716], [7.838, 1.337, 8.099], [1.593, 2.866, 9.282], [9.439, 6.14, 9.843], [4.456, 1.588, 6.092], [9.149, 9.346, 9.739], [5.447, 6.888, 11.705], [8.718, 1.523, 11.946], [5.32, 5.483, 9.45], [4.358, 9.878, 9.274], [3.597, 0.302, 10.322], [5.943, 2.657, 11.541], [0.028, 6.51, 5.361], [8.962, -0.073, 12.252], [10.154, 7.907, 7.514], [0.082, 6.96, 10.646], [5.563, 3.87, 5.087], [4.366, 4.037, 7.386], [9.317, 2.738, 14.392], [4.326, 9.26, 6.14], [7.028, 4.199, 5.789], [9.556, 4.773, 8.947], [9.97, 7.953, 11.836], [3.38, 8.829, 8.505], [7.637, 2.713, 5.997], [5.469, 8.954, 10.004], [3.031, 3.07, 10.112], [1.472, 2.885, 6.058], [3.448, 5.415, 11.361], [7.502, 8.376, 11.54], [5.915, 8.406, 11.423], [0.607, 7.782, 6.191], [2.194, 5.638, 12.339], [0.201, 0.11, 6.312], [8.896, 9.09, 11.325], [5.871, 4.275, 11.715], [9.79, 2.325, 12.864], [8.392, 1.495, 14.927], [4.551, 2.004, 12.012], [1.792, 2.91, 7.649], [9.182, 0.542, 6.0], [5.01, 5.461, 11.035], [7.795, 2.319, 9.352], [9.522, 5.233, 7.41], [8.615, 4.205, 14.3], [1.333, 1.52, 10.185], [10.381, 8.952, 8.746], [7.81, 1.194, 6.497], [5.103, 0.162, 6.533], [3.623, 8.076, 7.08], [8.896, 1.715, 10.379], [7.248, 2.076, 12.359], [5.194, 0.178, 8.141], [0.514, 9.245, 5.476], [6.644, 5.122, 7.084], [0.252, 3.848, 5.585], [9.777, 5.136, 5.823], [2.887, 1.622, 11.023], [1.882, 4.456, 13.401], [8.309, 4.967, 5.101], [1.608, 2.109, 18.028], [5.77, 8.31, 20.93], [5.772, 5.591, 20.746], [2.274, 6.845, 22.327], [2.273, 5.592, 20.746], [5.784, 9.85, 16.83], [9.343, 5.867, 18.754], [5.768, 1.59, 22.319], [7.379, 9.761, 18.959], [4.019, 0.297, 22.684], [3.98, 9.591, 18.978], [7.519, 9.427, 21.216], [0.521, 4.182, 21.233], [2.268, 3.065, 20.937], [3.929, 8.789, 16.518], [7.517, 2.737, 22.753], [9.267, 1.59, 22.322], [9.27, 3.068, 20.94], [9.266, 4.855, 16.922], [3.208, 3.222, 17.244], [5.306, 7.309, 17.275], [7.519, 7.991, 22.749], [2.264, 0.341, 20.732], [9.274, 5.596, 20.752], [9.267, 0.343, 20.733], [2.272, 8.312, 20.929], [10.722, 4.327, 19.07], [0.518, 2.736, 22.755], [5.768, 0.339, 20.732], [3.939, 1.312, 17.792], [4.02, 4.18, 21.226], [2.308, 0.301, 18.611], [3.969, 5.025, 16.565], [7.144, 8.229, 17.238], [4.022, 7.993, 22.748], [0.669, 8.199, 16.39], [6.136, 3.946, 18.265], [10.58, 3.263, 17.369], [10.532, 7.238, 17.922], [3.751, 10.156, 14.871], [5.771, 6.843, 22.328], [7.491, 9.331, 14.623], [5.057, 8.033, 14.931], [4.221, 3.824, 18.924], [7.517, 0.295, 22.688], [4.024, 5.548, 22.7], [2.498, 7.357, 16.024], [10.486, 9.332, 14.712], [1.631, 4.344, 16.559], [4.021, 9.428, 21.212], [7.795, 7.116, 18.609], [2.273, 6.945, 13.301], [7.521, 5.548, 22.706], [9.028, 9.456, 16.86], [9.271, 8.314, 20.938], [0.496, 9.885, 19.074], [9.218, 0.102, 18.634], [5.771, 3.064, 20.934], [0.528, 5.549, 22.709], [2.267, 1.59, 22.32], [7.765, 4.406, 19.162], [5.598, 0.419, 18.561], [2.504, 5.504, 15.099], [5.65, 1.115, 14.325], [0.522, 9.43, 21.214], [0.516, 0.295, 22.689], [9.273, 6.847, 22.334], [5.512, 5.955, 15.679], [7.52, 4.182, 21.231], [6.508, 2.056, 17.991], [4.018, 2.737, 22.749], [0.525, 7.993, 22.748], [0.595, 7.903, 13.458], [4.153, 7.378, 13.346], [4.336, 5.608, 14.172], [1.229, 2.69, 13.419], [10.534, 6.596, 15.093], [5.665, 9.77, 14.332], [6.306, 2.311, 9.988], [3.406, 2.535, 15.255], [9.327, 1.75, 17.751], [6.475, 4.296, 16.352], [8.954, 10.183, 15.099], [7.58, 6.806, 15.722], [10.618, 2.738, 15.291], [2.058, 9.619, 16.997], [5.308, 9.331, 12.593], [6.642, 2.282, 15.647], [3.802, 1.372, 13.989], [8.985, 5.666, 15.355]]}, "run_times": ["melt and quench of 2 cells with the learned potential PET-MAD, 64 runs (162 atoms): 2,114 to 5,623 s each on 4 vCPUs (AMD EPYC, Intel Xeon).", "r²SCAN relaxation, 128 runs (162 atoms): 72 to 1,006 s each on 16 vCPUs (AMD EPYC, Intel Xeon).", "HSE06 single point, 4 runs (162 atoms): 407 to 1,090 s each on 16 vCPUs (AMD EPYC, Intel Xeon)."]}